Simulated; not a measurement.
{"formula": "PtS2", "space_group": "R-3m", "property": "point defect", "of": {"defect": "N on S's site"}, "method": {"name": "r²SCAN+rVV10 supercell at one k-point, searched from several starting structures in PBEsol, corrected for its size, and set against HSE06's band edges", "program": "VASP 6.6.1, with our DFT code for the band edges and the permittivity, and pydefect 0.10.1 for the correction", "known_error": "Twenty-four acceptors' levels were 0.26 eV from measured ones on average, and mostly too deep; formation energies were 0.5 eV off for Schottky and Frenkel pairs, nearly all in halides, and a like calculation of neutral oxygen vacancies was 0.8 eV off."}, "notes": ["Charges from +1 to −1 were calculated, in a supercell of 48 atoms whose images lie 10.2 Å apart. There, at one mean-value k-point, away from Γ, VASP relaxed eight defect structures with PBEsol, and then, with r²SCAN+rVV10, the best at each charge that the defect held. A relaxation stops, often at its first step in the second functional, once it is predicted to gain under 4 meV more in the first or 8 meV in the second, and that gain is counted. One that runs out of steps may have up to 50 meV left. The size correction (after Kumagai and Oba) uses a static permittivity of 4.1 to 13.3 by axis.", "N₂ is taken as no richer than at 1000 K and 1 bar, and all else is at 0 K.", "The remaining notes are on the crystal's structure and ground state.", "The gap in r²SCAN+rVV10 is typically 20 to 30% too narrow, by our tests."], "caution": "Some of these results are doubtful; see the notes after them.", "structure": {"cell": {"a": 3.523, "c": 18.561}, "sites": [["Pt", "3a", 0, 0, 0], ["S", "6c", 0, 0, 0.4005]], "relaxed_in": "r²SCAN+rVV10", "starting_structure": "a calculated one from the Alexandria database"}, "values": {"host_band_gap_eV": 2.07, "stable_charges": [1, 0, -1], "transition_levels": [{"charges": "+1/0", "above_valence_band_eV": 0.1, "below_conduction_band_eV": 1.97}, {"charges": "0/-1", "above_valence_band_eV": 1.56, "below_conduction_band_eV": 0.52}], "formation_energy_with_fermi_level_at_valence_band_top_eV": {"+1": 3.7, "0": 3.8, "-1": 5.36}, "formation_energy_with_fermi_level_in_mid_gap_eV": 3.8, "growth_for_these_energies": {"favours_the_defect": "most", "chemical_potentials_from_elements_at_0_K_eV": {"N": -1.03, "S": -0.18}, "in_equilibrium_with": ["N₂ gas at 1000 K and 1 bar", "solid PtS from the Materials Project"]}, "unpaired_electrons": {"+1": 0, "0": 1, "-1": 0}, "capture_of_a_carrier": {"charge_before": -1, "captures": "hole", "zero_phonon_line_eV": 1.56, "relaxation_energy_eV": 0.28, "mean_phonon_energy_meV": 51, "huang_rhys_factor": 5.4, "classical_barrier_to_nonradiative_capture_eV": 1.48, "emission_peak_if_radiative_eV": 1.28, "emission_width_at_300_K_eV": 0.32}}, "ground_state": {"method": "r²SCAN+rVV10", "program": "our DFT code", "energy_above_hull_meV_per_atom": 38, "magnetic_order": "none"}, "notes_on_the_results": {"notes": ["Aligned by the mean electrostatic potential, HSE06's valence-band top lies 0.30 eV below r²SCAN+rVV10's, and its conduction-band bottom 0.28 eV above r²SCAN+rVV10's, whose gap is 1.49 eV with the supercell's settings. These values leave out spin–orbit coupling, which widens the ground state's gap by 0.03 eV. Unless it is said below, a deep level stays put while those edges move, so its depth changes by that edge's shift.", "At a charge of −1, it has 3 Pt at 2.14 Å, where S had 3 Pt at 2.39 Å, and lies 0.4 Å off the site. At a charge of 0, with one unpaired electron and 73% of the atoms' spin on one N, it has 3 Pt at 2.08 Å, where S had 3 Pt at 2.39 Å, and lies 0.6 Å off the site. At a charge of +1, it has 3 Pt at 2.04 Å, where S had 3 Pt at 2.39 Å, and lies 0.7 Å off the site.", "At a charge of −1 the defect can capture a hole from the valence-band top, which frees 1.56 eV. The atoms then move, by 1.3 amu^½ Å in mass-weighted distance, and give 0.28 eV to phonons, so the emission peaks at 1.28 eV. By the forces that set off that motion, the phonons' mean energy is 51 meV, and so the Huang–Rhys factor is 5.4. That makes the band 0.28 eV wide at half its height in the cold, and 0.32 eV at 300 K. The two states' parabolas cross 1.5 eV up, which is the classical barrier to capture without light. Any error in HSE06's gap passes into these energies. Stiff modes rule the phonons' mean energy, so the Huang–Rhys factor is a lower bound. In our tests in GaN, this method's emission peaks were 0.15 to 0.9 eV too low.", "The level (+1/0) lies inside r²SCAN's own valence band, and would leave the gap if it moved with that edge to HSE06's. The level (+1/0) lies so near the valence-band top that the charge +1 may not be stable. Only the nearest neighbours are listed, so longer bonds may be left out.", "The remaining notes are on the crystal's structure and ground state.", "The crystal lies 38 meV per atom above another structure of this formula, a measured one (COD 1541044) in space group P-3m1."]}, "run_times": {"this_property": ["Our DFT code, r²SCAN single point, 2 runs (3 atoms): 3 s (196 k-points) and 5 s (578 k-points) on 4 vCPUs (AMD EPYC).", "Our DFT code, r²SCAN single point with band energies, 3 runs (3 atoms, 196 k-points): from 3 s (bands at 100 k-points) to 5 s (bands at 70 k-points) on 4 vCPUs (AMD EPYC), summing to 11 s.", "Our DFT code, HSE06 single point with band energies (3 atoms, 196 k-points, bands at 6 k-points): 31 s on 16 vCPUs (AMD EPYC).", "Our DFT code, r²SCAN single point with band energies (3 atoms, 256 k-points, bands at 4 k-points): 5 s on 4 vCPUs (AMD EPYC).", "Our DFT code, r²SCAN DFPT Γ-point phonons, permittivity and Born charges with their ground state (3 atoms, 256 k-points, further k-points of its own for the field's response): 29 s on 4 vCPUs (AMD EPYC).", "pydefect, finite-size charge corrections, 13 runs: 2 to 3 s each on 4 vCPUs, summing to 33 s.", "Its runs, timed or not, include those on the perfect crystal, and any on an element, but not those behind its hull of competing phases."]}}